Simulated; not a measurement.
{"what": "Modifying a surface, as before an etch: added F, on bare Si₀.₅Ge₀.₅(100), with buckled dimers (p(2×2))", "coverage": "8 F atoms in the cell, which is 6.5 per nm², or 1 for each (1×1) cell of the unreconstructed face", "series": "The coverage changes, through 2, 4, 6, 8, 10, 12, 16 and 20 in the cell.", "method": "Plane-wave PAW DFT in our DFT code, with a smooth cutoff centred on 570 eV, a Γ-centred 3×3 mesh, a dipole correction, and Gaussian smearing of 0.02 eV, extrapolated to zero. Slabs and gases were relaxed in r²SCAN+rVV10. RPBE, rev-vdW-DF2 and HSE06 are single points on the r²SCAN+rVV10 structures and lattice, and of those only rev-vdW-DF2 has dispersion. The cell keeps the untreated lattice, so a modified layer can be strained. Energies have no zero-point, thermal or spin–orbit terms, and none is a barrier. Each slab's energy had a search for lower electronic states, spin-polarised ones included (a lighter one in HSE06). Each gas is the lowest of a few shapes, in each functional's own lowest spin, which needn't be the measured ground state.", "starting_surface": "Ge₂₈H₁₆Si₂₈, over 122.5 Å². The slab was cut from the bulk crystal, with 7 atomic layers and an H-capped back. The lowest 2 layers and their H are held. The alloy is one random arrangement, with each layer half Ge and every dimer Si–Ge, whereas Ge gathers at a real face.", "search": "Basin hopping with short anneals, on the learned potentials PET-MAD-XS and PET-MAD-S (1.6), which have no spin, tried 5,895 structures, with the added atoms on the surface, in its bonds and beneath it. From the lowest, 400 more were tried on another learned potential. The lowest structures from other starting surfaces, at a neighbouring coverage (after a further search) and with other added elements were also tried here, first on a learned potential. The structure shown was missed by this coverage's own search, and found by a further search from a neighbouring coverage's lowest. The surface's own atoms could move, but none was added or lost. A structure didn't count if a molecule had come off, if two like added atoms had bonded, if one lay among the held atoms, or if it stood over 6 Å above the starting top. In a rebuilt layer Si and Ge could change places, so its mean, and its step from a plain overlayer, can include that gain. DFT calculated 24 of them and relaxed 19, with PET-MAD-S choosing the optimiser's steps. The lowest in this cell needn't be the real surface's form, nor one that it can reach.", "known_errors": "This kind's check against measurements passed for structures, and missed for energies and levels. In r²SCAN+rVV10, 25 bond lengths of adatoms on metals, Si and Ge were off by a mean 1.3% (0.03 Å), and the commonest site was right in all 30 layers, though for I on Ni(100) the lowest structure was a rebuilt one, and not the measured overlayer. It overbound H, O, Cl and I on metals by a mean 12% of the bond to the free atom (0.41 eV in 14 cases, against a mark of 8%), and by 28% in the four with a halogen. On those 14, rev-vdW-DF2 erred by 12% and RPBE by 5%. They take the lowest calculated coverage, which can be below the measured one. In r²SCAN+rVV10, eight changes of a work function, ionisation energy or electron affinity were off by a mean 38% (0.51 eV, against a mark of 25%), and 11 of 12 measured signs were right. The largest error was 87% (2.6 eV), for O on diamond, where the search found a rebuilt layer that the real surface needn't have. No binding energy was checked on a semiconductor. Against nine measured enthalpies of reactions among main-group gases, the bare electronic energies were off by a mean 2% (0.16 eV) in r²SCAN+rVV10, 8% in RPBE, 5% in rev-vdW-DF2 and 2% in HSE06. Against four of tungsten's fluorides, which also lack spin–orbit coupling, r²SCAN+rVV10 overbound by a mean 7% (0.9 eV). Removal energies haven't been checked against measurements, and aren't etch rates. They can jump by several eV between coverages, with how well the hole heals. Of about 1,600 whose remaining atoms another calculation also reached, a fifth were over 10% lower with the rest in its lowest known form. RPBE's removal energies can be far below the others'. In one test each on Si, TiN and HfO₂, relaxing the slabs in RPBE at its own volume raised them by 1, 5 and 19% (up to 0.65 eV), which closed under a fifth of that difference. A second search, twice as hard and from another seed, ended over 0.05 eV a cell above or below the first in 3 of 78 plain overlayers, and in 33 of 76 rebuilt layers. Those 33 differed by a median 3% of the mean reaction energy (0.04 eV), and four by over 10%. On the same structures and one k-point, VASP differed from our DFT code by a mean 0.7% in both 173 reaction energies (0.01 eV) and 100 removal energies (0.03 eV). Lower structures can still have been missed. A rebuilt layer's shift of levels depends on the structure that its search ended in, which all the methods share. In 76 such layers a second search moved it by a mean 22% (0.24 eV) in r²SCAN+rVV10, and by up to 2 eV, with a change of sign. It moved 78 plain overlayers' shifts by a mean 4%, and seven of those by 0.05 to 0.5 eV.", "lowest_structure_in_r²SCAN+rVV10": "Back bonds broken in the cell: 12. Added atoms that lie beneath a neighbour: 0. Atoms other than H, N, O, S and halogens that lie over 1.2 Å from the starting places that they best match: 2 Ge (up to 5.1 Å) and 3 Si (up to 5.0 Å; 1 lifted by over 1.5 Å, and at most 2.6). New bonds among the surface's own atoms: 4 Ge–Ge, 3 Si–Si and 3 Ge–Si.", "reaction_energies_eV (negative is downhill)": [{"reaction": "1/2 F₂(g) → F(surface)", "mean_from_the_starting_surface": {"r²SCAN+rVV10": -4.58, "RPBE": -4.11, "rev-vdW-DF2": -4.32, "HSE06": -4.46}, "methods_on_its_sign": "they agree", "mean_from_6_to_8_in_the_cell": {"r²SCAN+rVV10": -4.43, "RPBE": -4.11, "rev-vdW-DF2": -4.23, "HSE06": -4.28}}, {"reaction": "F(g) → F(surface)", "mean_from_the_starting_surface": {"r²SCAN+rVV10": -5.44, "RPBE": -5.09, "rev-vdW-DF2": -5.49, "HSE06": -5.23}, "methods_on_its_sign": "they agree"}, {"reaction": "HF(g) → F(surface) + 1/2 H₂(g)", "mean_from_the_starting_surface": {"r²SCAN+rVV10": -1.76, "RPBE": -1.41, "rev-vdW-DF2": -1.61, "HSE06": -1.55}, "methods_on_its_sign": "they agree"}], "taking_off_an_atom": {"about": "The energy to take one atom of the surface into the gas, alone or with ligands from within 5 Å. PET-MAD-S ranked up to 12 unlike atoms that have enough within that reach, mostly with only their own and the nearest others, and DFT relaxed what the easiest of those left behind. That had no further search, so each value is an upper bound on its reaction's energy in this cell. A lone atom was taken from a modified site. Bonds and moves are net changes, since a like atom can drop into the hole. Only these products were tried.", "from_this_surface": [{"leaves_as": "SiF₃(g)", "its_unpaired_electrons_in_r²SCAN+rVV10": 1, "energy_eV": {"r²SCAN+rVV10": 2.98, "RPBE": 2.47, "rev-vdW-DF2": 2.86, "HSE06": 2.83}, "methods_on_the_sign": "they agree", "bonds_cut": {"Ge–Si": 1}, "its_ligands": "It had 3 of its 3 ligands already.", "atoms_tried": 6, "largest_move_of_the_rest_Å": 0.05}, {"leaves_as": "SiF₄(g)", "its_unpaired_electrons_in_r²SCAN+rVV10": 0, "energy_eV": {"r²SCAN+rVV10": 1.7, "RPBE": 1.33, "rev-vdW-DF2": 1.69, "HSE06": 1.55}, "methods_on_the_sign": "they agree", "bonds_cut": {"Ge–Si": 1, "Si–F": 1}, "its_ligands": "It had 3 of its 4 ligands, and took 1 from other atoms.", "atoms_tried": 6, "largest_move_of_the_rest_Å": 0.07}, {"leaves_as": "GeF₄(g)", "its_unpaired_electrons_in_r²SCAN+rVV10": 0, "energy_eV": {"r²SCAN+rVV10": 6.19, "RPBE": 5.23, "rev-vdW-DF2": 5.86, "HSE06": 5.86}, "methods_on_the_sign": "they agree", "bonds_cut": {"Ge–Ge": 1, "Ge–Si": 3, "Si–F": 4}, "net_bonds_gained_by_the_rest": {"Ge–Si": 1, "Si–Si": 2}, "its_ligands": "It had none of its 4 ligands, and took 4 from other atoms.", "atoms_tried": 3, "largest_move_of_the_rest_Å": 2.33}], "from_the_starting_surface": [{"leaves_as": "Si(g)", "its_unpaired_electrons_in_r²SCAN+rVV10": 2, "energy_eV": {"r²SCAN+rVV10": 5.72, "RPBE": 4.77, "rev-vdW-DF2": 5.21, "HSE06": 5.53}, "methods_on_the_sign": "they agree", "bonds_cut": {"Ge–Si": 3}, "atoms_tried": 8, "largest_move_of_the_rest_Å": 0.72}, {"leaves_as": "Ge(g)", "its_unpaired_electrons_in_r²SCAN+rVV10": 2, "energy_eV": {"r²SCAN+rVV10": 5.24, "RPBE": 4.19, "rev-vdW-DF2": 4.74, "HSE06": 4.98}, "methods_on_the_sign": "they agree", "bonds_cut": {"Ge–Ge": 3, "Ge–Si": 1}, "net_bonds_gained_by_the_rest": {"Ge–Si": 1}, "atoms_tried": 8, "largest_move_of_the_rest_Å": 2.6}]}, "the_modified_layer": {"about": "All in r²SCAN+rVV10, as means over each group. For the surface's own atoms, two numbers are the values before and after the modification. Bonds are judged by distance. A back bond joins two of the starting surface's atoms, other than H and terminal groups, and counts as broken once it's 25% longer or another atom has gone into it. ICOHP (more negative for a stronger covalent bond, and not a bond energy) and the bond order ICOBI come from our DFT code's own, still provisional projection, and compare only between bonds of the same elements. Bader's charges are left out where their basins are in doubt. Löwdin's depend on the projection, and show only trends.", "added_atoms": [{"atoms": "8 F, bonded to 1 Si", "height_over_those_Å": 1.0, "Bader_charge_e": -0.87, "Löwdin_charge_e": -0.46, "F–Si": {"length_Å": 1.592, "ICOHP_eV": -8.43, "ICOBI": 0.68}}], "lowest_and_highest_added_atom_over_the_starting_top_Å": [0.5, 2.67], "mean_distance_to_the_nearest_like_added_atom_Å": {"F": 2.78}, "the_surface's_atoms": [{"atoms": "3 Si, bonded to 1 F of the added atoms", "rise_Å": 0.45, "Bader_charge_e": [0.03, 1.0], "change_of_Löwdin_charge_e": 0.46, "back_bonds_an_atom": {"before": 3.0, "kept": 1.7, "broken": 1.3, "new": {"Si": 1.0, "Ge": 0.3}}, "kept_back_bonds": {"to": "Ge, Si", "length_Å": [2.365, 2.44], "ICOHP_eV": [-5.69, -5.23], "ICOBI": [0.984, 0.862]}}, {"atoms": "1 Si, bonded to 2 F of the added atoms", "rise_Å": 1.17, "Bader_charge_e": [0.23, null], "change_of_Löwdin_charge_e": 1.16, "back_bonds_an_atom": {"before": 4.0, "kept": 1.0, "broken": 3.0, "new": {"Si": 1.0}}, "kept_back_bonds": {"to": "Ge", "length_Å": [2.465, 2.374], "ICOHP_eV": [-4.83, -5.8], "ICOBI": [0.88, 0.849]}}, {"atoms": "1 lifted Si, bonded to 3 F of the added atoms", "rise_Å": 2.63, "Bader_charge_e": [0.03, 2.62], "change_of_Löwdin_charge_e": 1.49, "back_bonds_an_atom": {"before": 3.0, "kept": 0.0, "broken": 3.0, "new": {"Ge": 1.0}}}], "broken_back_bonds_in_the_cell": 12}, "levels_eV": {"about": "The edges are the highest filled and lowest empty levels on the mesh, from the vacuum over the top face. The whole slab's are often states of its untreated back, so the upper half's take only levels with a third or more of their weight above about the starting slab's middle, and can jump by 1 eV or more as a level crosses that share. They are a thin slab's, which may be surface states, and aren't the bulk's ionisation energy or electron affinity.", "edges": {"r²SCAN+rVV10": {"before": {"whole_slab": [-5.28, -4.82], "upper_half": [-5.28, -4.82]}, "after": {"whole_slab": [-6.17, -5.58], "upper_half": [-6.17, -5.58]}}, "HSE06": {"before": {"whole_slab": [-5.42, -4.61], "upper_half": [-5.42, -4.61]}, "after": {"whole_slab": [-6.38, -5.51], "upper_half": [-6.38, -5.51]}}}, "rise_of_the_vacuum_level_over_the_held_atoms'_potential": {"r²SCAN+rVV10": 0.89, "RPBE": 0.91, "rev-vdW-DF2": 0.96, "HSE06": 1.0}}, "other_structures": {"others_that_r²SCAN+rVV10_relaxed_to_within_0.01_to_0.2_eV_a_cell": 2, "some_with_other_sites_or_bonds (which needn't be the next lowest)": [{"r²SCAN+rVV10_energy_above_this_one_eV_a_cell": 0.6, "added_atoms": "8 F bonded to 1 Si. Broken bonds of the surface's own: 5. New ones: 3."}, {"r²SCAN+rVV10_energy_above_this_one_eV_a_cell": 2.26, "added_atoms": "4 F bonded to 1 Ge; 4 F bonded to 1 Si. Broken bonds of the surface's own: 0."}]}, "structure": {"about": "Relaxed in r²SCAN+rVV10, in Cartesian Å, and without its 48 deepest atoms.", "cell": [[11.067, 0.0, 0.0], [0.0, 11.067, 0.0], [0.0, 0.0, 29.0]], "added": ["F 2.32 1.50 14.21", "F 3.44 3.78 13.98", "F 1.06 3.44 13.14", "F 5.29 0.09 12.64", "F 2.55 8.43 12.60", "F 0.21 11.00 12.57", "F 9.12 7.38 12.19", "F 7.32 9.20 12.03"], "others": ["Si 2.48 2.75 13.26", "Ge 5.99 5.23 11.49", "Si 8.26 8.25 11.16", "Si 4.95 0.46 11.12", "Ge 3.25 2.21 11.11", "Si 2.13 8.72 11.08", "Si 0.53 10.57 11.06", "Ge 7.82 3.71 10.75", "Ge 4.29 4.14 9.99", "Ge 6.89 1.47 9.98", "Ge 10.05 4.58 9.94", "Ge 9.72 9.66 9.92", "Ge 1.10 6.76 9.91", "Si 4.02 9.68 9.88", "Si 6.90 6.85 9.87", "Si 1.45 1.29 9.81", "Si 5.50 8.30 8.62", "Ge 2.73 5.45 8.61", "Si 0.06 2.81 8.58", "Ge 8.31 0.05 8.57", "Si 8.32 5.59 8.46", "Ge 5.54 2.79 8.40", "Ge 11.01 8.27 8.39", "Si 2.76 11.02 8.38"]}, "beyond_DFT": {"method": "The RPA is exact exchange and the random-phase approximation's correlation on PBEsol's orbitals, in our DFT code, as single points without spin on the r²SCAN+rVV10 structures, and rSE adds renormalised single excitations. The slabs have one shifted k-point, or 2×2 where that needed a large correction, and 10 Å or more of vacuum, and the response a cutoff of 200 eV, with our DFT code's own corrections for the mesh and that cutoff. A 2×2 mesh moved three such energies by at most 2%, and six with large corrections by 1 to 22% (about 0.02 eV at most). 400 eV moved three on Si(100) by about 1%. These values haven't been checked against measurements.", "k_mesh": "1×1", "reaction": "1/2 F₂(g) → F(surface)", "mean_from_the_starting_surface_eV": {"RPA": -4.36, "RPA+rSE": -4.47}}, "run_times": ["r²SCAN+rVV10 relaxation of the starting surface in our DFT code, with other functionals' single points (72 atoms): 2,432 s on 16 vCPUs (Intel Xeon).", "r²SCAN+rVV10 relaxations of a gas in our DFT code, with other functionals' single points, 9 runs (1 to 5 atoms): 29 to 1,851 s each on 8 vCPUs (AMD EPYC).", "relaxations with the treatment undone, on the learned potential PET-MAD-S (1.6): 43 s on 16 vCPUs (AMD EPYC 9755).", "r²SCAN+rVV10 relaxations of the surfaces that products leave behind, in our DFT code, with other functionals' single points, 2 runs (71 to 75 atoms): 5,608 to 6,464 s each on 16 vCPUs (AMD EPYC).", "HSE06 single points in our DFT code, from r²SCAN+rVV10's states (71 atoms): 4,249 s on 32 vCPUs (AMD EPYC 9755).", "basin hopping on the learned potentials PET-MAD-XS and PET-MAD-S (1.6), 4 runs (80 atoms): 1,127 to 1,733 s each on 16 vCPUs (AMD EPYC, Intel Xeon).", "random changes to structures, with no calculation, 2 runs: 5 s each on 4 vCPUs (Intel Xeon).", "relaxations with a learned potential, and not DFT, 7 runs (80 atoms): 1 to 21 s each on one shared H100.", "r²SCAN+rVV10 relaxations of a coverage's candidates in our DFT code, with other functionals' single points, 2 runs (80 atoms): 881 to 6,410 s each on 16 vCPUs (AMD EPYC).", "HSE06 single points in our DFT code, from r²SCAN+rVV10's states (75 atoms): 129 s on one H100.", "a look for atoms to remove, on the learned potential PET-MAD-S (1.6): 50 s on 16 vCPUs (Intel Xeon).", "the RPA on PBEsol's orbitals, in our DFT code, 3 runs (2 to 80 atoms): 12 to 86 s each on one H100."]}